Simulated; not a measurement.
{"material": "amorphous Zn₁₈Ge₅Te₇₇ oxide", "nominal_atomic_percent": {"Ge": 1.77, "O": 64.54, "Te": 27.3, "Zn": 6.38}, "how_its_cells_were_made": "The learned potential PET-MAD-S 1.6 cooled 6 melts of about 100 atoms (starting temperature 2900 to 3000 K) at 63 to 67 K/ps, with its pressure corrected to DFT's, to 45% of their starting temperature, and then to 300 K in a few ps. VASP, in r²SCAN+rVV10 without spin, then relaxed each glass's atoms and volume at 0 K. Springs kept the hot anions from pairing. So fast a quench leaves more disorder than a real glass has, and the composition may really crystallise or unmix.", "cell": "Number 5 of 6. One cell's values scatter about the glass's.", "atoms_in_the_cell": {"Ge": 2, "O": 65, "Te": 27, "Zn": 7}, "structure": {"method": "A learned potential's quench, last relaxed in r²SCAN+rVV10 by our DFT code.", "cubic_cell_side_angstrom": 11.558, "positions_angstrom": {"Ge": [[10.19, 1.65, 5.97], [9.53, 8.6, 9.54]], "O": [[5.11, 7.3, 3.44], [7.31, 7.98, 1.24], [1.03, 8.64, 11.5], [5.79, 1.36, 7.82], [3.6, 1.36, 9.18], [7.33, 4.72, 2.67], [4.52, 0.86, 5.38], [7.22, 11.28, 4.32], [5.9, 4.07, 6.01], [4.53, 4.46, 3.88], [9.66, 4.61, 8.19], [1.32, 8.87, 2.69], [0.37, 3.81, 2.54], [2.55, 2.48, 4.13], [7.98, 8.23, 5.58], [10.08, 9.08, 3.65], [0.6, 4.92, 7.83], [1.84, 1.8, 1.73], [4.52, 1.23, 2.38], [7.81, 8.03, 9.57], [3.27, 3.57, 6.68], [1.66, 5.06, 4.5], [0.08, 5.3, 10.61], [10.81, 8.05, 6.0], [8.04, 2.57, 9.81], [0.33, 9.89, 7.86], [4.69, 4.14, 0.26], [9.27, 11.53, 2.48], [0.52, 0.5, 3.49], [9.53, 1.57, 4.37], [8.68, 4.12, 5.74], [7.04, 6.39, 7.55], [5.12, 9.57, 5.02], [7.52, 11.38, 9.26], [5.76, 6.43, 10.62], [3.01, 6.37, 11.12], [6.98, 1.88, 5.58], [9.5, 3.33, 1.59], [9.54, 6.24, 1.73], [4.96, 10.37, 8.18], [2.04, 6.29, 2.28], [2.26, 7.65, 4.93], [11.23, 0.31, 6.4], [1.98, 7.81, 9.08], [2.37, 10.83, 1.15], [3.78, 5.4, 8.43], [5.79, 1.75, 11.33], [1.87, 3.15, 9.48], [4.49, 6.32, 5.96], [4.81, 9.86, 2.29], [10.0, 10.21, 10.16], [2.82, 9.38, 7.32], [1.05, 0.32, 9.81], [5.7, 3.77, 9.32], [10.96, 7.64, 8.95], [9.04, 9.04, 7.76], [11.03, 10.65, 1.0], [6.93, 11.53, 1.69], [9.72, 7.89, 11.25], [11.2, 3.08, 6.15], [0.29, 2.47, 11.41], [9.03, 0.76, 11.51], [1.74, 10.48, 5.32], [3.45, 9.76, 10.4], [8.95, 1.71, 7.21]], "Te": [[9.17, 4.72, 2.83], [2.93, 5.43, 6.74], [8.29, 6.78, 0.28], [6.1, 0.18, 6.05], [2.51, 8.97, 1.07], [7.26, 8.26, 7.63], [2.4, 0.72, 3.23], [9.56, 9.35, 5.44], [0.66, 8.01, 7.56], [2.14, 1.6, 10.63], [6.05, 8.94, 3.46], [11.49, 3.94, 9.39], [1.03, 7.1, 3.67], [5.13, 0.01, 1.16], [3.77, 8.73, 8.89], [11.36, 2.15, 1.68], [5.38, 0.27, 9.33], [7.44, 3.22, 6.94], [8.99, 0.96, 9.55], [9.16, 10.57, 0.72], [2.29, 4.2, 2.94], [1.42, 11.25, 6.97], [5.78, 5.61, 4.68], [4.57, 6.04, 0.46], [10.46, 4.82, 6.52], [7.94, 1.09, 3.24], [6.48, 3.43, 11.02]], "Zn": [[1.16, 6.85, 10.63], [0.37, 10.35, 10.79], [11.4, 10.33, 2.97], [3.28, 9.21, 5.31], [4.34, 2.81, 5.17], [5.68, 5.73, 8.79], [3.86, 3.28, 8.6]]}}, "density": {"method": "The volume that VASP's r²SCAN+rVV10 gave after the learned potential's quench.", "known_error": "It was 4% from the measured density (root mean square) in 45 oxide glasses and dense films.", "g_per_cm3": 5.47}, "thermal_conductivity": {"method": "Calculated by the harmonic theory of Allen and Feldman, in r²SCAN+rVV10 without spin, by our plane-wave PAW DFT code. That relaxed the cell's atoms again at its volume, to 0.003 eV/Å, and found its force constants by perturbation theory, at 500 eV and Γ. They were interpolated to 4×4×4 wavevectors, with the long-ranged forces of the Born charges. A mode's diffusivity sums its couplings to the others by the heat flux, and we gave that sum's delta function a Gaussian's standard deviation of 0.9 meV, which is four spacings of the lower half of the modes. The modes have Bose–Einstein statistics, and the structure is frozen at every temperature. Anharmonicity, the long free paths of sound waves, any electrons' heat and a film's interfaces are left out.", "known_error": "It usually reads low, and it failed its check on films. For about 55 bulk oxide glasses at room temperature, it gave a median 0.8 of the measured value, and 0.65 to 1.1 for eight in ten. About a quarter of those were measured as diffusivities, which we multiplied by our own heat capacities. For 19 oxide and nitride films the median was 0.8 too, but that range was 0.5 to 1.6, and it predicted the changes between one laboratory's films no better than assuming none. In–Zn and In–Ga–Zn oxides read 0.45 to 0.75, and no oxide of Hf or Zr could be checked. Other temperatures are nearly unchecked, and the cold values can be much lower still, as Si₃N₄'s was at 100 K.", "at_300_k_w_per_m_k": 0.492, "along_x_y_and_z_at_300_k_w_per_m_k": [0.488, 0.508, 0.48], "by_temperature_w_per_m_k": {"100 K": 0.298, "150 K": 0.374, "200 K": 0.427, "250 K": 0.465, "300 K": 0.492, "400 K": 0.527, "500 K": 0.546, "600 K": 0.558}}, "dielectric_response": {"method": "Perturbation theory in r²SCAN+rVV10 by our DFT code, on a shifted 2×2×2 mesh, with the ions' part from the harmonic modes at Γ. One soft mode can dominate that part in a cell.", "known_error": "These weren't themselves checked against measurements. In 356 oxide cells both constants were a median 2% above those of a method in VASP, whose static constant erred by about 25% against measured oxides. That one was 1.6 to 1.8 times too high for five of nine films with much La or Zr, and only 0.4 to 0.6 of the four highest measured constants, those of Nb₂O₅, SrTa₂O₆, LaLuO₃ and a bismuth borate.", "electronic_dielectric_constant": 4.33, "static_dielectric_constant": 23.9, "mean_born_charges_e": {"Ge": 3.9, "O": -2.1, "Te": 4.17, "Zn": 2.34}}, "run_times": ["r²SCAN+rVV10 relaxation, perturbation theory with a field and Allen–Feldman sums in our DFT code (101 atoms): 832 s on 16 vCPUs (AMD EPYC)."]}